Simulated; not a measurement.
{"formula": "MnSbSe2Cl", "space_group": "C2/m", "property": "refractive index and optical absorption", "method": {"name": "r²SCAN+rVV10 by independent particles, moved to HSE06's gap, without excitons, local fields, phonons or spin–orbit coupling", "program": "dft", "known_error": "We have no test on magnets, and in our tests on 54 other crystals with direct gaps over 1.2 eV, it missed the refractive index measured below the gap by 3% on average."}, "notes": ["In a magnet one shift for all transitions is crude, and those within an ion's own shell, which colour many such crystals, are missing. If p, d or f levels of Sb form a band edge, spin–orbit coupling mixes them, which can brighten a weak or forbidden transition, though not one that parity forbids, and can shrink the spread between polarisations.", "Spin–orbit coupling, which is left out, narrows the band gap by an estimated 0.07 eV, and may move the onsets by as much.", "The onsets share the error of HSE06's gap. We have no test on such magnets, and in our tests on 44 magnetic insulators of 3d metals HSE06 missed the measured gap by 0.7 eV on average.", "The remaining notes are on the crystal's structure and ground state.", "Without a U, the gap in r²SCAN+rVV10 of a compound with moments on an open d shell can be several times too narrow.", "r²SCAN+rVV10 can choose the wrong magnetic order, or give one to a crystal that really has none."], "values": {"refractive_index_at_long_wavelengths": 2.97, "electronic_permittivity": 8.84, "refractive_index_at_589_nm": 3.5, "refractive_index_at_589_nm_by_polarisation": {"at 27° from c": 2.93, "at 25° from a": 3.74, "along b": 3.78}, "birefringence_at_long_wavelengths": 0.508, "birefringence_at_589_nm": 0.849, "abbe_number": null, "onset_of_direct_absorption_at_1_per_μm_eV": 2.28, "onset_above_band_gap_eV": 0.24, "onset_of_direct_absorption_at_10_per_μm_eV": 2.47, "direct_absorption_at_589_nm_per_μm": 0, "efficiency_of_an_ideal_solar_cell_0.5_μm_thick_by_direct_absorption_percent": 15.4}, "structure": {"cell": {"a": 12.938, "b": 3.887, "c": 9.795, "beta": 92.41}, "sites": [["Mn", "2a", 0, 0, 0], ["Mn", "2c", 0, 0, 0.5], ["Sb", "4i", 0.2819, 0, 0.3032], ["Se", "4i", 0.0787, 0, 0.7501], ["Se", "4i", 0.3632, 0, 0.5533], ["Cl", "4i", 0.3807, 0, 0.9278]], "relaxed_in": "r²SCAN+rVV10", "starting_structure": "a calculated one, made by putting other elements into a structure from the Materials Project or the Crystallography Open Database and relaxing it with the learned potential PET-OMat"}, "ground_state": {"method": "r²SCAN+rVV10", "program": "dft", "energy_above_hull_meV_per_atom": 10, "magnetic_order": "antiferromagnetic"}, "notes_on_the_results": {"notes": ["Every transition is moved up by 0.58 eV, which makes the least direct gap 2.18 eV, as in HSE06. The band gap in HSE06 is 2.03 eV, and without phonons nothing is absorbed between the two.", "The transition across r²SCAN+rVV10's least direct gap is weak: its Kane energy 2|p|²/m is 0.42 eV, as a mean over polarisations. The first transition at that point whose mean Kane energy is 1 eV or more lies 0.89 eV higher.", "Some polarisation reaches 1 per μm at 2.22 eV, and at 2.34 eV all of them do, a spread of 0.11 eV. The first polarisation lies nearly perpendicular to the bc plane and the last at 12° from c, 83° apart.", "Up to 9 eV, the mean ε₂, smoothed by 0.1 eV, has a peak of 14 at 3.4 eV.", "The mean index rises by 0.6419 from 656 to 486 nm, for an Abbe number of 3.9, which doesn't count, since the crystal absorbs at or near those wavelengths.", "Sunlight (AM1.5G) offers 13.9 mA/cm² above the band gap of 2.03 eV, of which a film 500 nm thick on a mirror, with no reflection at its front, absorbs 9.7 by direct transitions. With only the radiative loss of a perfect absorber with that gap, a film's efficiency would be 15.4%."]}, "run_times": {"this_property": ["HSE06 single point with band energies (20 atoms, 18 k-points, bands at 9 k-points, spin-polarised): 64 s on 16 vCPUs (AMD EPYC).", "r²SCAN+rVV10 single point with independent-particle optics (20 atoms, 80 k-points, 20-point k-mesh for the optics, 248 bands, k·p interpolation between the k-points, spin-polarised): 89 s on 16 vCPUs (AMD EPYC).", "r²SCAN+rVV10 single point with independent-particle optics (20 atoms, 80 k-points, 1 k-point for the optics, 55 empty bands, spin-polarised): 51 s on 16 vCPUs (AMD EPYC).", "Together these used 54 vCPU-minutes."]}}